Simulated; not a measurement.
{"property": "adsorption energy", "adsorbate": "Ta(NtBu)(NEt2)3", "adsorbate_name": "(tert-butylimido)tris(diethylamido)tantalum", "adsorbate_formula": "C16H39N4Ta", "surface": "bare Cu(111)", "series": ["Adsorption of compounds of Ta on bare Cu(111), changing the ligands", "Adsorption of Ta(NtBu)(NEt2)3 on the close-packed faces of bare metals, changing the metal", "Adsorption of Ta(NtBu)(NEt2)3 on the metals, nitrides and oxides that meet in selective deposition, changing the surface"], "definition": "The energy of the slab with one adsorbate, less those of the relaxed clean slab and the free adsorbate, so that a negative one means binding. It has no zero-point, thermal or spin–orbit term.", "method": "Plane-wave PAW DFT, with a dipole correction and Gaussian smearing of 0.2 eV, extrapolated to none. r²SCAN+rVV10 relaxed the slabs at a cutoff of 570 eV with a shifted 2×2 mesh, and their energies are single points with a shifted 3×3 mesh. rev-vdW-DF2 and vdW-DF2 each relaxed the lowest structure and its references again, with no search of its own (so a looser form may be lower in it) and with the slab scaled to its own lattice, at 510 eV (570 for vdW-DF2). The free adsorbate is in a box, at Γ with 0.01 eV of smearing, relaxed from a conformer that the learned potential OrbMol chose. The DFT code's cutoffs are the middle of a smooth edge, and its single points have its search for lower electronic states. The slab's runs have no spin.", "slab": "The slab was cut from the bulk crystal, with 4 atomic layers. The lowest 2 are held at the bulk's places. Its pattern was then repeated in a wider cell. Its cell has 108 Cu, and one adsorbate on one side, which is 0.67 per nm².", "search": "The learned potential PET-MAD with D3 and another learned potential proposed poses from 240 starts and 48 further moves. DFT took a few steps in 10 trials, and went on to relax 4. The search was for the whole molecule, and didn't look for its reactions, whose products may lie much lower. Starts were put in contact, so a barrier may lie between the gas and a structure here.", "known_errors": "Against 16 measured energies of NH₃ and small organic molecules on Cu, Ag, Au and Pt, r²SCAN+rVV10 failed our check. It missed them by 0.22 eV on average (31% of their mean), always binding too strongly, and changes between like cases by 0.22 eV (42%). The other methods' errors in the energies were 11% in rev-vdW-DF2, 34% in vdW-DF2 and 55% in RPBE (4 cases). None of those adsorbates had Ta. Against the RPA on its own structures, on Cu, Ru, Mo and TiN, r²SCAN+rVV10 bound molecules more strongly by 0.42 eV on average (44%, in 38 cases), and atoms and radicals by 0.45 eV (12%, in 17). rev-vdW-DF2 did so by 21% and 13%. In 70 random cases, two searches that were at least as thorough as this one differed by over 0.05 eV in five (by up to 1.2 eV, or about 50%), and in a sixth only one of them found a minimum with the molecule whole. So a lower structure is missed in a few per cent or more. In 25 cases, 1.3 to 2 times the area moved the energy by 0.02 eV on average (1%), and 0.19 at most. On ten metallic faces two more held layers moved CO's and O's energies by 0.06 eV on average (2%), and by 0.13 at most.", "adsorption_energy_eV": {"r²SCAN+rVV10": -1.61, "rev-vdW-DF2": -1.2, "vdW-DF2": -0.93}, "agreement": "The 3 functionals agree on the sign. They span 0.68 eV, or 42% of r²SCAN+rVV10's value.", "log10_of_the_desorption_rate_per_s": {"about": "Only an estimate, which takes the binding energy for the barrier. Its prefactor of 1e16 per second is assumed, and could be off by two or three powers of ten. Each 0.1 eV of error in the energy is about another, and r²SCAN+rVV10 mostly binds too strongly, so the true rate is probably higher, and may lie outside the range. A reaction may come first.", "150 °C": {"r²SCAN+rVV10": -3, "range_over_the_functionals": [-3, 5]}, "300 °C": {"r²SCAN+rVV10": 2, "range_over_the_functionals": [2, 8]}}, "in_r²SCAN+rVV10": {"geometry": {"about": "A bond here is a distance within 0.4 Å of the sum of two covalent radii, or 0.3 Å with H, and a partial one within about 0.7 Å.", "binding": "Its H is near enough to the surface's Cu for a long or partial bond.", "bonds_to_the_surface": {"adsorbate H (which had bonds to 1 C) to surface Cu": {"ang": [1.98], "bond_index_ICOBI": [0.04]}}, "height_of_its_lowest_C_over_the_outermost_Cu_ang": 3.05, "its_most_changed_bonds_free_and_adsorbed_ang": {"Ta–N": [[1.984, 2.022], [2.0, 2.014], [2.015, 2.005], [1.782, 1.78]], "C–H": [[1.099, 1.13], [1.097, 1.118], [1.099, 1.119], [1.091, 1.097]], "C–C": [[1.524, 1.513], [1.534, 1.532], [1.534, 1.536], [1.524, 1.522]]}, "largest_move_in_the_slab_but_for_H_ang": {"Cu": 0.02}, "shortest_distance_to_its_periodic_images_ang": 3.66}, "parts_of_the_energy_eV": {"straining_the_slab": 0.0, "straining_the_adsorbate": 0.18, "between_its_periodic_images_without_the_slab": -0.04, "joining_the_two_in_those_shapes": -1.75}, "rVV10's_term_within_the_whole_eV": -1.17, "bader_charges_e": {"net_on_the_adsorbate's_atoms": -0.01, "at_its_closest_bonds_before_and_after": {"adsorbate H (which had bonds to 1 C)": [-0.03, -0.05], "surface Cu": [-0.03, 0.01]}}, "dipole_of_the_free_adsorbate_debye": 1.63, "work_function_clean_and_covered_eV": [4.94, 3.95], "d_band_centre_of_the_clean_site_from_the_fermi_level_eV": {"Cu": -2.6}, "other_relaxed_structures": [{"binding": "Its H is near enough to the surface's Cu for a long or partial bond.", "closest_bonds": ["adsorbate H (which had bonds to 1 C) to surface Cu, 2.01 Å"], "energy_from_the_same_zero_eV": -1.58}], "structure": {"about": "In Å, from the slab's nearest atom, with z along the outward normal.", "cell_ang": [[13.081, 0.0, 0.0], [-6.541, 11.329, 0.0], [0.0, 0.0, 30.0]], "adsorbate": ["Ta 1.91 2.21 4.42", "C -1.78 3.53 3.38", "C -0.62 4.17 4.16", "C -0.22 5.48 3.49", "C -1.07 4.44 5.60", "N 0.50 3.27 4.16", "H -1.44 3.26 2.37", "H -2.62 4.22 3.29", "H -2.13 2.62 3.88", "H -1.06 6.18 3.46", "H 0.10 5.30 2.45", "H 0.61 5.95 4.02", "H -0.28 4.93 6.17", "H -1.32 3.49 6.10", "H -1.96 5.08 5.61", "C -0.46 -1.21 3.57", "C 0.10 0.12 3.11", "N 1.44 0.45 3.56", "C 2.39 -0.60 3.25", "C 3.83 -0.21 3.48", "H -0.43 -1.29 4.66", "H 0.08 -2.06 3.14", "H -1.50 -1.29 3.25", "H -0.57 0.94 3.38", "H 0.11 0.10 1.98", "H 2.27 -0.89 2.17", "H 2.15 -1.52 3.81", "H 4.09 0.66 2.88", "H 4.50 -1.03 3.19", "H 4.03 0.01 4.53", "C 5.96 2.89 3.40", "C 4.83 3.02 4.42", "N 3.51 3.29 3.84", "C 3.45 4.50 3.04", "C 3.88 5.79 3.74", "H 6.89 2.62 3.90", "H 6.14 3.83 2.87", "H 5.73 2.13 2.65", "H 5.09 3.81 5.14", "H 4.76 2.10 5.00", "H 4.08 4.38 2.13", "H 2.43 4.61 2.67", "H 4.94 5.78 4.00", "H 3.71 6.63 3.07", "H 3.30 5.95 4.65", "C 2.46 4.19 7.09", "C 1.90 2.82 7.44", "N 2.10 1.84 6.38", "C 2.05 0.47 6.87", "C 0.68 0.05 7.39", "H 2.26 4.90 7.90", "H 2.00 4.58 6.18", "H 3.54 4.14 6.93", "H 0.83 2.92 7.69", "H 2.39 2.45 8.35", "H 2.34 -0.21 6.07", "H 2.80 0.35 7.67", "H 0.68 -1.00 7.69", "H 0.38 0.64 8.26", "H -0.08 0.19 6.61"], "nearest_atoms_of_the_slab": ["Cu 0.00 0.00 0.00", "Cu 2.19 -1.26 0.00", "Cu 4.37 5.04 0.00", "Cu 0.00 5.05 -0.01", "Cu -2.18 3.78 -0.01", "Cu 2.18 3.78 -0.02", "Cu 4.37 2.51 -0.02", "Cu 0.01 2.53 -0.01", "Cu 6.55 3.78 -0.01", "Cu 6.55 1.26 -0.01", "Cu 4.37 0.00 -0.02", "Cu 2.19 1.27 -0.01", "Cu 0.00 -2.53 -0.01", "Cu 2.18 6.31 -0.02", "Cu -2.19 1.26 -0.02", "Cu 4.36 7.55 0.00", "Cu -2.19 -1.26 -0.01", "Cu 0.00 7.56 -0.01", "Cu 4.37 -2.52 -0.01", "Cu -2.18 6.30 -0.01", "Cu 2.18 -3.78 0.00", "Cu 6.55 6.30 0.00", "Cu 6.55 -1.26 0.00", "Cu -4.36 5.04 0.00", "Cu -4.36 2.52 -0.01"]}}, "as_the_other_functionals_relaxed_it": {"rev-vdW-DF2": {"lattice_longer_by_percent": 1.3, "distance_from_its_H_to_Cu_ang": 2.06}, "vdW-DF2": {"lattice_longer_by_percent": 5.4, "binding": "No atom of it is within bonding distance of the surface, and it has no ordinary hydrogen bond.", "distance_from_its_H_to_Cu_ang": 2.34}}, "orbital_levels_from_the_vacuum_eV": {"about": "An empty level within 1.2 eV of the vacuum is left out.", "r²SCAN+rVV10": {"free_adsorbate": {"highest_filled": -4.75}}}, "runs_below": "They are those on the slab with its adsorbate, and any that ran out of memory. The references' had like inputs, and are left out with their warnings. The first steps were stopped after six on purpose, which the DFT code can call a failure.", "run_times": ["relaxations with a learned potential, and not DFT (168 atoms): 68 s on one shared H100.", "search for poses with the learned potential PET-MAD-S 1.6.0 and D3 (168 atoms): 2,782 s on 16 vCPUs (AMD EPYC).", "run in the DFT code that needed more memory, 10 runs: 37 to 432 s each on 8 vCPUs (AMD EPYC).", "r²SCAN+rVV10 first steps from several poses in the DFT code, 3 runs (168 atoms): 1,099 to 2,124 s each on 16 vCPUs (AMD EPYC).", "r²SCAN+rVV10 relaxation, 4 runs (168 atoms): 794 to 2,181 s each on 16 vCPUs (AMD EPYC).", "run in the DFT code that needed more memory: 1,069 s on 16 vCPUs (AMD EPYC).", "r²SCAN+rVV10 single point (168 atoms): 839 s on 32 vCPUs (AMD EPYC).", "r²SCAN+rVV10 single point, 3 runs (168 atoms): 1,029 to 1,086 s each on 16 vCPUs (AMD EPYC).", "rev-vdW-DF2 relaxation (168 atoms): 535 s on 16 vCPUs (AMD EPYC).", "rev-vdW-DF2 single point (168 atoms): 131 s on 32 vCPUs (AMD EPYC).", "vdW-DF2 relaxation (168 atoms): 1,429 s on 16 vCPUs (Intel Xeon).", "vdW-DF2 single point (168 atoms): 263 s on 32 vCPUs (AMD EPYC)."]}